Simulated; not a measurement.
{"formula": "K3NaPu2O6", "space_group": "C2/m", "property": "effective masses", "method": {"name": "r²SCAN without spin–orbit coupling or phonons, as the bare bands' conductivity masses, averaged over each edge's carriers at 300 K", "program": "The DFT code and BoltzTraP2 26.3.1", "known_error": "We have no test on magnets or on bands as narrow as its electrons', whose masses depend strongly on the functional, and whose real carriers often hop as small polarons."}, "notes": ["A carrier's mass is the harmonic mean over directions.", "The distance to the next band is the least at one k-point, among the states within 0.1 eV of the edge.", "A density-of-states mass is that of one band with both spins which would hold as many carriers.", "The moments are held in their order, which a real crystal may have lost at 300 K. Another order, even of nearly the same energy, can halve or double a heavy mass.", "Values are capped at 50 mₑ. A heavier mass is only rough, and the interpolation's noise can make it far too light.", "In reality an actinide's 5f bands are much changed by spin–orbit coupling and by correlation, which are left out, so the figures for any edge that is made of them are only a rough guide.", "Coordinates of k are in the reciprocal axes of the conventional cell.", "The remaining notes are on the crystal's structure and ground state.", "A partly filled 5f shell has several states in r²SCAN, and a calculation can end in one that is up to 0.1 eV per atom above the lowest, with another gap and another ranking of the magnetic orders.", "r²SCAN puts the filled 5f levels of plutonium too high and the empty ones too low, so the real gap may be much wider than r²SCAN's, as it was by 1.5 to 2 eV in our tests of three dioxides.", "r²SCAN can choose the wrong magnetic order, or give one to a crystal that really has none."], "caution": "Some of these results are doubtful; see the notes after them.", "structure": {"cell": {"a": 6.036, "b": 10.577, "c": 6.476, "beta": 108.03}, "sites": [["K", "2a", 0, 0, 0], ["K", "4g", 0, 0.3451, 0], ["Na", "2d", 0, 0.5, 0.5], ["Pu", "4h", 0, 0.1666, 0.5], ["O", "4i", 0.1969, 0, 0.6886], ["O", "8j", 0.2495, 0.3153, 0.6928]], "relaxed_in": "r²SCAN", "starting_structure": "a calculated one from the Alexandria database"}, "values": {"electron_mass_mₑ": 13, "electron_masses_by_direction_mₑ": {"along a": 4.7, "along b": "over 50", "normal to the ab plane": "over 50"}, "electron_density_of_states_mass_mₑ": 12, "effective_density_of_conduction_states_at_300_K_per_cm3": 1e+21, "conduction_bottom_at": "Γ", "distance_to_the_next_conduction_band_of_its_spin_eV": 0.09, "distance_to_the_conduction_bottom_of_the_other_spin_eV": 1.19, "hole_mass_mₑ": 2.5, "hole_masses_by_direction_mₑ": {"along b": 1.0, "at 4° from a": 5.0, "at 4° from the normal to the ab plane": 41}, "hole_density_of_states_mass_mₑ": 2.6, "effective_density_of_valence_states_at_300_K_per_cm3": 1e+20, "valence_top_at": "zone-boundary point k = (0, 1, 0)", "distance_to_the_next_valence_band_of_its_spin_eV": 0.24, "distance_to_the_valence_top_of_the_other_spin_eV": 2.31}, "ground_state": {"method": "r²SCAN", "program": "dft", "energy_above_hull_meV_per_atom": 0, "magnetic_order": "ferromagnetic", "kind_of_order_is_decided_in_this_method": false}, "notes_on_the_results": {"notes": ["Electrons, whose edge lies at Γ: 4.66 mₑ along a, 79 along b and 220 normal to the ab plane, with a harmonic mean of 12.9. Their density-of-states mass, that of one band with both spins which would hold as many carriers as all their valleys do, is 11.8 mₑ. At the edge's own wavevector, the next band of its spin lies 0.11 eV higher. Among the states within 0.1 eV of the edge, that vertical distance falls to about 0.09 eV. The other spin's edge lies about 1.19 eV higher.", "The gap of these bands, 0.76 eV, is well under HSE06's, 2.69, so their edges may be other states than the real ones, or have other shapes.", "The remaining notes are on the crystal's structure and ground state.", "The ground state's moments on plutonium are the spins alone, without the orbital moments that spin–orbit coupling brings. The real moments on plutonium, and their order, may be quite different, or they may vanish.", "The magnetic order is undecided, since the lowest states are too close to rank with confidence."]}, "run_times": {"this_property": ["r²SCAN single point with band energies, 5 runs (12 atoms, 192 k-points, spin-polarised): from 48 s (bands at 88 k-points) to 1.7 min (bands at 291 k-points) on 16 vCPUs (Intel Xeon), summing to 6.3 min.", "BoltzTraP2, band interpolation and Boltzmann transport (12 atoms, 7 bands, 597 irreducible k-points): 16 s on 4 vCPUs (Intel Xeon).", "Together these used 1.7 vCPU-hours."]}}